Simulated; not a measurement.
{"formula": "Sc2Ir3Ge", "space_group": "R-3m", "property": "relaxed structure and formation energy", "method": {"name": "r²SCAN", "program": "dft", "known_error": "On alloys and other crystals with few anions or none in our tests, it missed measured formation enthalpies by 0.05 eV per atom and volumes by 1.5% on average. Its competing phases and elements may have used any of our builds. Put on one zero, their energies agreed within 0.13 meV per atom in nine of ten, but about one magnetic run in fifty ended in another state."}, "notes": ["A learned potential took the relaxation's first steps, and DFT finished it. No distortion of lower symmetry was looked for, except any that an order of spins or orbitals brings, so the crystal may be unstable against one.", "The values with spin–orbit coupling rest on a further run, with no atom moved. All the others leave it out.", "The hull is built from a list of measured and predicted phases of these elements, in the same method. Most of those were relaxed by a learned potential and then loosely by DFT, which in a few left the potential's cell as it was.", "In our tests the cohesive energies of 22 transition metals missed by 0.4 eV per atom on average, and a compound carries its elements' errors in proportion.", "The states at the Fermi level are averaged over about 0.1 eV.", "The formation energy is relative to hcp Sc (ferromagnetic in r²SCAN, unlike the real metal; the moments lower that metal by about 40 meV per Sc atom), fcc Ir and diamond Ge.", "Our list of phases has no other structure of this formula, so none was compared."], "values": {"formation_energy_eV_per_atom": -0.884, "energy_above_hull_meV_per_atom": 78, "cohesive_energy_eV_per_atom": 6.43, "band_gap_eV": 0.0, "states_at_fermi_level_per_eV_per_atom": 0.61, "unenhanced_sommerfeld_coefficient_mJ_per_K2_per_mol_of_atoms": 1.44, "density_g_per_cm3": 12.48, "volume_Å3_per_atom": 16.4, "magnetic_order": "none", "formation_energy_with_spin_orbit_eV_per_atom": -0.879, "band_gap_with_spin_orbit_eV": 0.0, "states_at_fermi_level_with_spin_orbit_per_eV_per_atom": 0.65, "dimensions_of_bonding": 3, "is_polar": false, "nearest_neighbours_Å": {"Ir–Ge": 2.49, "Sc–Ir": 2.87}, "neighbours": {"Sc": "9 Ir (3 at 2.87 and 6 at 3.08 Å), 4 Sc (1 at 2.95 and 3 at 3.26 Å) and 3 Ge at 3.16 Å", "Ir": "2 Ge at 2.49 Å, 4 Ir at 2.71 Å and 6 Sc (2 at 2.87 and 4 at 3.08 Å) [icosahedron]", "Ge": "6 Ir at 2.49 Å and 6 Sc at 3.16 Å [icosahedron]"}, "lowest_mixture_of_other_formulas": [{"formula": "Sc4Ir7Ge6", "space_group": "Im-3m", "share_of_atoms": 0.472, "formation_energy_eV_per_atom": -0.927, "structure_is_from": "the Materials Project"}, {"formula": "ScIr", "space_group": "Pm-3m", "share_of_atoms": 0.278, "formation_energy_eV_per_atom": -1.122, "structure_is_from": "the Materials Project"}, {"formula": "ScIr2", "space_group": "P6_3/mmc", "share_of_atoms": 0.25, "formation_energy_eV_per_atom": -0.848, "structure_is_from": "OQMD"}], "energy_above_that_mixture_meV_per_atom": 78}, "structure": {"cell": {"a": 5.411, "c": 11.639}, "sites": [["Sc", "6c", 0, 0, 0.3734], ["Ir", "9d", 0.5, 0, 0.5], ["Ge", "3a", 0, 0, 0]], "relaxed_in": "r²SCAN", "before_relaxation": {"source": "a calculated one from the Alexandria database", "space_group": "R-3m", "cell": {"a": 5.438, "c": 11.779}, "sites": [["Sc", "6c", 0, 0, 0.3739], ["Ir", "9d", 0.5, 0, 0.5], ["Ge", "3a", 0, 0, 0]]}}, "notes_on_the_results": {"notes": ["The ScIr₂ in the mixture lies 37 meV per atom below a measured form, which is in space group Fd-3m (COD 2310175).", "No lower state came from starting with parallel or opposed spins."]}, "run_times": {"relaxation_and_ground_state": ["The learned potential PET-MAD, first guess at the structure, which DFT may not use (6 atoms): 10 s on 4 vCPUs (AMD EPYC).", "r²SCAN single point, 10 runs: from 7 s (6 atoms, 108 k-points, spin-polarised) to 17 s (12 atoms, 200 k-points, spin-polarised, light settings) on 4 vCPUs (AMD EPYC), summing to 1.8 min.", "r²SCAN single point, 3 runs (12 atoms, spin-polarised, light settings): from 11 s (200 k-points) to 21 s (216 k-points) on 16 vCPUs (AMD EPYC), summing to 48 s.", "r²SCAN relaxation (6 atoms, 500 k-points, 4 steps): 11 s on 4 vCPUs (AMD EPYC).", "r²SCAN single point with band energies (6 atoms, 8×8×8 k-mesh, bands at 247 k-points): 13 s on 4 vCPUs (AMD EPYC).", "r²SCAN single point with density of states (6 atoms, 6×6×6 k-mesh, 12×12×12 k-mesh for the density of states): 13 s on 4 vCPUs (AMD EPYC).", "r²SCAN+SOC single point with density of states (6 atoms, 6×6×6 k-mesh, 12×12×12 k-mesh for the density of states): 14 s on 16 vCPUs (AMD EPYC).", "Together these used 27 vCPU-minutes."]}}